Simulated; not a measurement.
{"formula": "Y2Co3", "space_group": "Cmce", "property": "magnetic moments under pressure", "method": {"name": "r²SCAN, from cells of slightly less and more volume with the shape and atoms relaxed, at 0 K", "program": "dft", "known_error": "In our tests of r²SCAN on three strongly magnetic metals, the net moment's fall with pressure was within 12% of the measured one in two of them, but three times too small in YFe₂, and in 29 crystals whose d ln m/d ln V was 1 or more, another meta-GGA found no magnetic order in half, and typically differed by a factor of two in the rest."}, "notes": ["The remaining notes are on the crystal's structure and ground state.", "r²SCAN puts the magnetic metals Cr, Fe and Co too low in energy beside many of their compounds, so one that has been made can seem unstable, most of all where that element is among its competing phases.", "r²SCAN can give a metal moments that are too large, or that the real one lacks, and can choose the wrong order."], "structure": {"cell": {"a": 5.863, "b": 9.148, "c": 6.74}, "sites": [["Y", "8f", 0, 0.1725, 0.4066], ["Co", "4a", 0, 0, 0], ["Co", "8e", 0.25, 0.4311, 0.25]], "relaxed_in": "r²SCAN", "starting_structure": "a calculated one, made by putting other elements into a structure from the Materials Project or the Crystallography Open Database and relaxing it with the learned potential PET-OMat"}, "values": {"log_moment_slope_with_log_volume": 0.95, "hydrostatic_bulk_modulus_GPa": 89.9}, "ground_state": {"method": "r²SCAN", "program": "dft", "energy_above_hull_meV_per_atom": 13, "magnetic_order": "antiferromagnetic"}, "notes_on_the_results": {"notes": ["With 2% less and more volume (steps of 0.02 in ln V), and the shape and atoms relaxed, in the same magnetic order, the pressure changes by +1.87 and −1.73 GPa, which is a bulk modulus of 89.9 GPa. Each 1% of volume changes a by 0.42%, b by 0.31% and c by 0.27%.", "The integral of the spin density's size, which is 1.28 μB per atom, changes by −1.95% when squeezed and by +1.87% when stretched, so d ln m/d ln V is 0.95."]}, "run_times": {"this_property": ["r²SCAN relaxation in a fixed cell, 8 runs (20 atoms, 240 k-points, spin-polarised): from 31 s (1 step) to 62 s (4 steps) on 16 vCPUs (AMD EPYC), summing to 6.0 min."]}}